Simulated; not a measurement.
{"series": "Loss of NMe2 from Zr(NMe2)ₙCp₄₋ₙ as a radical, in the gas", "what_changes": "the number of NMe2 ligands, n", "about": "These values are gathered from the members' own records, and the series may have further members that aren't given here. A pair of members is compared in the methods that have both. The methods disagree on it if two put it in opposite orders, each by more than any stated margin, and it's otherwise too close to tell if one is within that margin. Signs are counted likewise. A percentage is null where the mean size is within the margin. Agreement between methods doesn't show that they're right.", "quantities": [{"quantity": "the reaction's enthalpy at 298 K, in kJ/mol", "methods_and_checks": ["Single points, in Gaussian bases, on PBE0-D3(BJ) structures, with shared vibrational and spin–orbit terms. CCSD(T) is in a triple-zeta basis, with MP2's correction to quadruple zeta. A member may never have been made. The check that follows covers only the members that are marked as within it. On 30 measured transition metals' bond enthalpies (nearly all to F, Cl or methyl, and none of them to Zr or Hf), ωB97M-V is off by a mean of 18 kJ/mol (4.8%), and passes the marks that were set beforehand."], "members": [{"member": "ZrCp2(NMe2)2", "ωB97M-V": 284.4, "PBE0-D3(BJ)": 270.2, "r²SCAN-D4": 265.4, "ωB97M(2)": 293.1}, {"member": "ZrCp(NMe2)3", "ωB97M-V": 346.3, "PBE0-D3(BJ)": 333.1, "r²SCAN-D4": 325.3, "ωB97M(2)": 354.0}, {"member": "Zr(NMe2)4", "ωB97M-V": 367.7, "PBE0-D3(BJ)": 350.6, "r²SCAN-D4": 339.1, "ωB97M(2)": 370.3, "CCSD(T)": 369.7}], "agreement": {"margin": 4.0, "all methods": {"on_each_member's_sign": {"agree": 3, "disagree": 0}, "on_each_pair's_order": {"agree": 3, "disagree": 0}}, "PBE0-D3(BJ) against ωB97M-V": {"on_each_member's_sign": {"agree": 3, "disagree": 0}, "on_each_pair's_order": {"agree": 3, "disagree": 0}, "mean_difference": -14.8, "mean_absolute_difference_as_percent_of_the_mean_size": 4.5, "mean_absolute_difference_in_changes_between_members_as_percent_of_their_mean_size": 4.7}, "r²SCAN-D4 against ωB97M-V": {"on_each_member's_sign": {"agree": 3, "disagree": 0}, "on_each_pair's_order": {"agree": 3, "disagree": 0}, "mean_difference": -22.9, "mean_absolute_difference_as_percent_of_the_mean_size": 6.9, "mean_absolute_difference_in_changes_between_members_as_percent_of_their_mean_size": 11.5}, "ωB97M(2) against ωB97M-V": {"on_each_member's_sign": {"agree": 3, "disagree": 0}, "on_each_pair's_order": {"agree": 3, "disagree": 0}, "mean_difference": 6.33, "mean_absolute_difference_as_percent_of_the_mean_size": 1.9, "mean_absolute_difference_in_changes_between_members_as_percent_of_their_mean_size": 7.3}}}, {"quantity": "the length of the bond that breaks, in Å", "methods_and_checks": ["Relaxed in PBE0-D3(BJ), in the DFT code. On 33 measured gas-phase bond lengths, PBE0-D3(BJ) is off by a mean of 0.009 Å (0.5%), and passes the marks that were set beforehand."], "members": [{"member": "ZrCp2(NMe2)2", "PBE0-D3(BJ)": 2.088}, {"member": "ZrCp(NMe2)3", "PBE0-D3(BJ)": 2.066}, {"member": "Zr(NMe2)4", "PBE0-D3(BJ)": 2.056}]}]}